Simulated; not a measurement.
{"material": "Ni2B", "space_group": "I4/mcm (140)", "method": "Plane-wave PAW DFT in our DFT code, on a perfect, fully ordered crystal, which may really be disordered, or stable only at another pressure or temperature. The main method, r²SCAN, relaxed it at 0 K within its space group, and searched its primitive cell for a lower electronic or magnetic state. Its Fermi surface is in r²SCAN, PBEsol, LAK (the meta-GGA of Lebeda, Aschebrock and Kümmel) and HSE06, all from that structure and any moments, with no further search. Spin–orbit coupling is left out unless it's named. The interpolated bands were cut into sheets at a row of energies, for a thermal mean at 295 K, and Chambers's formula was summed over the electrons' semiclassical orbits on them, without magnetic breakdown. Except in any section on phonons, the scattering isn't calculated. Every state is assumed to have either the same mean free path λ or the same relaxation time, whose size then cancels from the weak-field Hall coefficient.", "definitions": "The Hall tensor R is that of E = (R B) × J, and is negative for electrons. Its mean is a third of its trace. The Hall density is 1/|eR|, from that mean, and counts the carriers only for a single round pocket. ρλ is the resistivity times an equal path, and its mean is that of the mean conductivity. The Hall mobility is the size of the mean R over the mean resistivity, so in an anisotropic metal it mixes directions. It's left out where the anisotropy is extreme, or puts it above the mobility for every choice of axes. The ballistic conductance is per area of the named plane. x lies along a, y in the plane of a and b, and z at right angles to both.", "tests": "Our tests, as shares of a Hall tensor's largest component (or of 0.5e-10 m³/C, if that is more), for assumed scattering: in the main method, finer meshes and sheets moved about 4,000 metals' tensors at 0 K by a median 0.3%, about one in 100 by over 10%, and the worst by 56%. Our own sum over the triangles stands in for the orbits where the usual sheets failed, where ρλ differs over tenfold between directions, or where the tensors at 0 and 295 K lie very far apart. In PBEsol, VASP with BoltzTraP2 repeated 131 cells of up to 8 atoms within a median 2.5% for equal paths and 5% for equal times, though a tenth were over about 20% off, and the worst 73%. The finer settings moved the mean transverse magnetoresistance at 100 T nm by a median 0.3% of itself and up to 20%, where it's over 0.001%. HSE06's k-mesh is twice as coarse as the others', and neither it nor the phonons' meshes were tested.", "lab_check": "Our Hall coefficients missed their lab check, which was fixed beforehand for equal paths. In 15 nonmagnetic compounds at room temperature, two of them silicides and none an aluminide, the main method's differed from the measured ones by a median 59%, with one sign wrong, and 5 of 14 elements' signs were wrong too. For equal times the compounds' differed by 57%, with no sign wrong. With the phonons' own scattering they differed by 39%, with no sign wrong, in the 14 that gave a value. Most of the measurements are of films or were read off figures, and three doubtful ones were left out. Other studies of three of our worst misses, which we looked for only afterwards, differ from those used by up to tenfold and lie nearer to ours, so these figures may overstate our errors up to twofold.", "series": ["The B–Ni system: Hall coefficients", "Crystals in I4/mcm with 2 B and 4 X in the primitive cell: Hall coefficients"], "doubts": ["Some of these results are doubtful; see the notes after them."], "with_the_phonons'_scattering": {"method": "The linearised Boltzmann equation was solved at 295 K, at each functional's own 0 K lattice and without spin–orbit coupling, with harmonic phonons and their couplings from density-functional perturbation theory. It leaves out thermal expansion, anharmonicity, defects and all other scattering. The mean free path is ρλ over the resistivity, averaged over three axes.", "by_method": {"r²SCAN": {"Hall_coefficient_1e-10_m3_C": {"field along a": 1.03, "field along c": -0.637, "mean": 0.478}, "resistivity_uohm_cm": {"along a": 9.47, "along c": 6.06, "mean": 7.98}, "mean_free_path_nm": 9.7, "Hall_mobility_cm2_V_s": 6.0, "cell_lengths_A": [4.927, 4.927, 4.212]}}, "the_resistivity's_lab_check": "This method missed its lab check. At room temperature the main method differed from the measured phonon-limited resistivities of 10 compounds by a factor of 1.6 on average (7 too low). Studies of one compound can differ by 70%. It differed from 16 less certain values, most of which include defects' resistance, by a factor of 1.9 on average (15 too low)."}, "Hall_coefficient_at_295_K_for_assumed_scattering_1e-10_m3_C": {"r²SCAN": {"equal_mean_free_paths": {"field along a": 1.18, "field along c": -1.03, "mean": 0.441}, "equal_relaxation_times": {"field along a": 1.25, "field along c": -0.71, "mean": 0.597}}, "PBEsol": {"equal_mean_free_paths": {"field along a": 1.18, "field along c": -1.11, "mean": 0.419}, "equal_relaxation_times": {"field along a": 1.28, "field along c": -0.799, "mean": 0.585}}, "LAK": {"equal_mean_free_paths": {"field along a": 1.19, "field along c": -0.995, "mean": 0.458}, "equal_relaxation_times": {"field along a": 1.28, "field along c": -0.602, "mean": 0.65}}, "HSE06": {"equal_mean_free_paths": {"field along a": 0.661, "field along c": -0.42, "mean": 0.301}, "equal_relaxation_times": {"field along a": 0.514, "field along c": -0.228, "mean": 0.266}}}, "its_mean_for_equal_paths": {"sign": "All 4 methods with a value have it positive, though they share that assumption.", "range_across_methods_1e-10_m3_C": 0.157, "as_percent_of_their_mean_size": 39.0}, "from_that_mean": {"r²SCAN": {"sign": "as of holes", "Hall_density_1e22_per_cm3": 14.2, "Hall_density_per_atom": 1.21, "Hall_mobility_for_each_nm_of_path_cm2_V_s": 0.57}, "PBEsol": {"sign": "as of holes", "Hall_density_1e22_per_cm3": 14.9, "Hall_density_per_atom": 1.27, "Hall_mobility_for_each_nm_of_path_cm2_V_s": 0.542}, "LAK": {"sign": "as of holes", "Hall_density_1e22_per_cm3": 13.6, "Hall_density_per_atom": 1.16, "Hall_mobility_for_each_nm_of_path_cm2_V_s": 0.59}, "HSE06": {"sign": "as of holes", "Hall_density_1e22_per_cm3": 20.8, "Hall_density_per_atom": 1.77, "Hall_mobility_for_each_nm_of_path_cm2_V_s": 0.389}}, "by_band_in_r²SCAN_for_equal_paths": {"about": "The bands near the Fermi level, upwards in energy, but for those with next to no part. Two that a screw axis sticks together on a face of the zone count as one.", "bands": [{"percent_of_the_conductivity": 9.5, "part_of_the_mean_Hall_coefficient_1e-10_m3_C": 0.332}, {"percent_of_the_conductivity": 35.7, "part_of_the_mean_Hall_coefficient_1e-10_m3_C": 0.215}, {"percent_of_the_conductivity": 50.6, "part_of_the_mean_Hall_coefficient_1e-10_m3_C": 0.24}, {"percent_of_the_conductivity": 4.2, "part_of_the_mean_Hall_coefficient_1e-10_m3_C": -0.346}]}, "magnetoresistance": {"about": "The rise of the resistivity in a field, in % and to no finer than 0.001, for equal paths. It depends only on the field times the path. A mean is over fields and currents along x, y and z. These values have no lab check.", "transverse_mean": {"r²SCAN": {"100 T nm": 0.61, "1000 T nm": 20.0}, "PBEsol": {"100 T nm": 0.63, "1000 T nm": 20.0}, "LAK": {"100 T nm": 0.6, "1000 T nm": 19.0}, "HSE06": {"100 T nm": 0.59, "1000 T nm": 21.0}}, "longitudinal_mean": {"r²SCAN": {"100 T nm": 0.22, "1000 T nm": 8.1}, "PBEsol": {"100 T nm": 0.22, "1000 T nm": 8.2}, "LAK": {"100 T nm": 0.22, "1000 T nm": 7.9}, "HSE06": {"100 T nm": 0.24, "1000 T nm": 9.2}}, "in_r²SCAN_at_100_T_nm": {"field along x": {"current along x": 0.3, "current along y": 0.48, "current along z": 0.078}, "field along y": {"current along x": 0.47, "current along y": 0.3, "current along z": 0.078}, "field along z": {"current along x": 1.3, "current along y": 1.3, "current along z": 0.055}}}, "Fermi_surface": {"r²SCAN": {"rho_lambda_1e-16_ohm_m2": {"along a": 9.22, "along c": 5.85, "mean": 7.73}, "mean_speed_1e5_m_s": 4.06, "ballistic_conductance_1e15_S_m2": {"(001)": 1.1, "(100)": 0.818, "(110)": 0.881, "(101)": 1.04, "(111)": 1.02}}, "PBEsol": {"rho_lambda_1e-16_ohm_m2": {"along a": 9.21, "along c": 5.85, "mean": 7.73}, "mean_speed_1e5_m_s": 3.88, "ballistic_conductance_1e15_S_m2": {"(001)": 1.1, "(100)": 0.819, "(110)": 0.883, "(101)": 1.04, "(111)": 1.02}}, "LAK": {"rho_lambda_1e-16_ohm_m2": {"along a": 9.29, "along c": 5.84, "mean": 7.76}, "mean_speed_1e5_m_s": 4.03, "ballistic_conductance_1e15_S_m2": {"(001)": 1.1, "(100)": 0.813, "(110)": 0.876, "(101)": 1.04, "(111)": 1.02}}, "HSE06": {"rho_lambda_1e-16_ohm_m2": {"along a": 8.94, "along c": 6.1, "mean": 7.74}, "mean_speed_1e5_m_s": 5.87, "ballistic_conductance_1e15_S_m2": {"(001)": 1.07, "(100)": 0.835, "(110)": 0.895, "(101)": 1.03, "(111)": 1.02}}}, "at_0_K": {"Hall_coefficient_1e-10_m3_C": {"r²SCAN": {"equal_mean_free_paths": {"field along a": 1.18, "field along c": -1.06, "mean": 0.436}, "equal_relaxation_times": {"field along a": 1.28, "field along c": -0.718, "mean": 0.612}}}, "largest_change_of_a_component_with_finer_meshes_and_sheets_in_r²SCAN": {"equal_mean_free_paths": {"1e-10_m3_C": 0.001, "percent_of_the_largest_component": 0.1}, "equal_relaxation_times": {"1e-10_m3_C": 0.003, "percent_of_the_largest_component": 0.2}}}, "copper_calculated_likewise": {"Hall_coefficient_at_295_K_1e-10_m3_C": {"with_the_phonons'_scattering": {"r²SCAN": -0.399, "PBEsol": -0.389, "RPBE": -0.477}, "equal_mean_free_paths": {"r²SCAN": -0.357, "PBEsol": -0.358, "LAK": -0.35, "HSE06": -0.375}, "equal_relaxation_times": {"r²SCAN": -0.452, "PBEsol": -0.453, "LAK": -0.444, "HSE06": -0.472}}, "transverse_magnetoresistance_at_100_T_nm_percent": {"r²SCAN": 0.027, "PBEsol": 0.027, "LAK": 0.027, "HSE06": 0.028}}, "structure_in_r²SCAN": {"conventional_cell": {"lengths_A": [4.9272, 4.9272, 4.2122], "angles_deg": [90.0, 90.0, 90.0]}, "primitive_vectors_A": [[-2.4636, 2.4636, 2.1061], [2.4636, -2.4636, 2.1061], [2.4636, 2.4636, -2.1061]], "fractional_sites": [["Ni", 0.669, 0.169, 0.838], ["Ni", 0.331, 0.831, 0.162], ["Ni", 0.169, 0.331, 0.5], ["Ni", 0.831, 0.669, 0.5], ["B", 0.25, 0.25, 0.0], ["B", 0.75, 0.75, 0.0]]}, "notes_on_the_results": {"doubts": ["In HSE06 the program warned of a possible lower state, with a gap or unpaired spins, though true metals can get that warning too. None was searched for."]}, "run_times": ["r²SCAN relaxation of the crystal, with a search for lower electronic states, in our DFT code (6 atoms): 422 s on 32 vCPUs (Intel Xeon).", "r²SCAN Fermi sheets at 295 K, with their orbits in a magnetic field, in our DFT code (6 atoms): 490 s on 16 vCPUs (Intel Xeon).", "r²SCAN Fermi sheets at 0 K, with their orbits in a magnetic field, in our DFT code, 2 runs (6 atoms): 36 to 81 s each on 16 vCPUs (Intel Xeon).", "PBEsol Fermi sheets at 295 K, with their orbits in a magnetic field, in our DFT code (6 atoms): 133 s on 16 vCPUs (AMD EPYC).", "LAK Fermi sheets at 295 K, with their orbits in a magnetic field, in our DFT code (6 atoms): 101 s on 16 vCPUs (AMD EPYC).", "HSE06 Fermi sheets at 295 K, with their orbits in a magnetic field, in our DFT code (6 atoms): 101 s on 16 vCPUs (AMD EPYC).", "r²SCAN phonons and their Hall coefficient, in our DFT code (6 atoms): 7,042 s on 32 vCPUs (Intel Xeon)."]}